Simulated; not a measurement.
{"formula": "NbSbO4", "space_group": "Pna2_1", "property": "piezoelectric response", "method": {"name": "r²SCAN, from the Berry phases and stresses of strained cells, the Born charges and the vibrations at Γ, at 0 K", "program": "dft", "known_error": "In our tests of r²SCAN on three crystals like wurtzite, d₃₃ was 2 to 20% from the measured one, and a soft crystal's coefficients, or those whose electrons' and atoms' parts largely cancel, can be much further off."}, "notes": ["The coefficients are the independent ones of one domain, in Voigt's notation, with x along a and y in the plane of a and b. e is for a held strain, and d for a free crystal.", "The values leave out spin–orbit coupling.", "The remaining notes are on the crystal's structure and ground state.", "The gap in r²SCAN is typically 20 to 30% too narrow, by our tests."], "structure": {"cell": {"a": 5.567, "b": 4.93, "c": 11.915}, "sites": [["Nb", "4a", 0.1066, 0.014, 0], ["Sb", "4a", 0.0405, 0.4521, 0.253], ["O", "4a", 0.0768, 0.7025, 0.4361], ["O", "4a", 0.138, 0.2188, 0.5373], ["O", "4a", 0.1474, 0.8343, 0.8359], ["O", "4a", 0.1729, 0.1667, 0.1462]], "relaxed_in": "r²SCAN", "starting_structure": "a measured one from the Crystallography Open Database"}, "values": {"largest_longitudinal_e_C_per_m2": 3.59, "largest_longitudinal_d_pC_per_N": 46.4, "largest_shear_d_pC_per_N": 109, "size_of_hydrostatic_d_pC_per_N": 51.9, "largest_longitudinal_g_mV_m_per_N": 67.7, "largest_thickness_coupling_k2_percent": 17.6, "largest_shear_thickness_coupling_k2_percent": 31.6, "largest_clamped_film_e31f_C_per_m2": 7.48, "largest_harvesting_figure_GPa": 48.7, "e_C_per_m2": {"e15": 0.45, "e24": -1.62, "e31": -2.22, "e32": -6.91, "e33": 1.87}, "d_pC_per_N": {"d15": 9.2, "d24": -46.9, "d31": -1.1, "d32": -89.7, "d33": 38.9}, "elastic_constants_GPa": {"C11": 166, "C12": 35.3, "C13": 28.9, "C22": 98.4, "C23": 50.0, "C33": 164, "C44": 34.6, "C55": 48.6, "C66": 30.8}}, "ground_state": {"method": "r²SCAN", "program": "dft", "energy_above_hull_meV_per_atom": 0, "magnetic_order": "none"}, "notes_on_the_results": {"notes": ["The longitudinal e is largest in size along (x, y, z) = (0.00, 0.85, 0.53), at −3.59 C/m². Of that, +0.02 comes from the electrons with the atoms held, and −3.61 from the atoms' shifts.", "A plate's most nearly longitudinal thickness vibration has a coupling k² of up to 17.6%, with the plate's normal along (x, y, z) = (0.00, 0.90, 0.44). Along it, the static permittivity with the cell held is 56.3, and the stiffness against stretching is 107 GPa. A shear thickness vibration's k² is up to 31.6%, with the normal along (x, y, z) = (0.00, 0.58, 0.81). Its motion is along (x, y, z) = (0.00, 0.87, −0.49), with an e of 3.86 C/m² in size and a stiffness at zero field of 37.4 GPa. The static permittivity along that normal is 97.4.", "In a film that its substrate holds in the plane, the transverse coefficient e₃₁,f, which is the charge on its faces for a stretch in the plane, is up to 7.48 C/m² in size, with the film's normal along c. With that normal, e₃₁,f is −7.48 C/m² for a stretch along (x, y, z) = (0.00, 1.00, 0.00), against −2.55 for one across that. Of the −7.48, +0.31 comes from the electrons with the atoms held, and −7.79 from the atoms' shifts, to which the vibration at 45 cm⁻¹ (62% Sb, 20% O and 17% Nb, by kinetic energy) gives −3.90. The harvesting figure e₃₁,f²/ε is up to 48.7 GPa, with the normal along c, where the film's relative permittivity is 130.", "In size, the largest longitudinal d is 46.4 pC/N, along (x, y, z) = (0.00, 0.86, 0.51). The largest voltage coefficient g of a plate with electrodes on its faces, which is d over the free crystal's permittivity, both along its normal, is 67.7 mV m/N, along (x, y, z) = (0.00, 0.93, 0.36). The largest shear coefficient of any cut is 109 pC/N in size, with the field along (x, y, z) = (0.00, 0.54, 0.84), and the shear in a plane that contains the field. The hydrostatic coefficient, which is the polarisation that an equal pressure on all sides gives, is 51.9 pC/N in size. For a field along the polar axis, in whichever sense gives the larger result, the least of the three principal strain coefficients is −38.9 pC/N."]}, "run_times": {"this_property": ["r²SCAN DFPT Γ-point phonons, permittivity and Born charges with their ground state (24 atoms, 24 k-points, further k-points of its own for the field's response): 3.2 min on 16 vCPUs (Intel Xeon).", "r²SCAN DFPT Γ-point phonons with their ground state (24 atoms, 120 k-points): 7.3 min on 16 vCPUs (Intel Xeon).", "r²SCAN single point with Berry-phase polarisation (24 atoms, 75 k-points): 71 s on 4 vCPUs (AMD EPYC).", "r²SCAN single point with Berry-phase polarisation, 6 runs (24 atoms, 75 k-points): 47 s to 1.7 min each on 16 vCPUs, summing to 6.5 min.", "Together these used 4.6 vCPU-hours."]}}